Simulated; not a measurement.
{"material": "amorphous Ge₀.₇Hf₀.₃O₂ on GaN", "family": "amorphous insulators on GaN and silicon carbide", "design": {"channel": "GaN", "host": "Ge", "guest": "Hf", "share": 0.3, "nitrogen": 0}, "what": "one cell of amorphous Ge₀.₇Hf₀.₃O₂", "formula": "Hf11Ge26O74", "method": "Quenched from the melt with the learned potential PET-MAD, which also gave the vibrations, and relaxed with its cell in r²SCAN (our DFT code). The gap with vibrations is from one snapshot, so its difference from the gap at rest is noisy. A gap is at Γ. It passes over one filled level for every 20 anions, and up to as many empty ones that are spread over fewer than ten atoms. The optical permittivity is from r²SCAN in VASP.", "check_against_measurements": {"summary": "Barriers for holes were compared with 18 photoemission values from three groups, mostly of simple oxides on GaN. A change of insulator within one group's values was 0.63 eV off, against 1.03 eV for predicting no change, but among the metal oxides alone it was hardly better than predicting no change. Barriers for electrons failed the same check (1.6 eV off, no better than no change), and oxynitrides, the interface's own dipole and the other properties are unchecked.", "properties": {"barrier for holes": {"bar": "missed, with an error in a change of 0.63 eV, where 0.5 was allowed and predicting no change gives 1.03", "least_change_taken_as_resolved": "0.65 eV"}}, "failed": {"barrier for electrons": "an error in a change of 1.63 eV, against a bar of 0.50 and 1.60 for predicting no change"}}, "known_limit": "Against 12 measured cases on GaN and SiC, ten of this method's conduction edges were within about 0.8 eV, as often high as low. MgO's was about 3 eV too low, and that of an oxide of Al and Ti 1.5 eV too high. So a change in the barrier for electrons between insulators was no better than predicting none.", "caveats": ["By our own rule, a cell is partly crystallised if its cations' strongest Bragg peak is over half a perfect crystal's. Glassy ones have 0.15 to 0.4 of it, and some lie between.", "The hybrid's gaps of these glasses can miss those of real films by about 2 eV either way. Silica's is 9.9 eV against a measured 8.9 (Afanas'ev and Stesmans, 2000), and MgO's barriers on GaN are 2.3 eV for holes and 0.1 for electrons, against a measured 1.2 and 2.8 (Supardan and colleagues, 2019)."], "quench_ps": 14.4, "partly_crystallised": false, "density_g_cm3": 4.971, "optical_permittivity_zz": 2.914, "gap_ev": {"r2scan": 3.984, "hse06": 5.147, "dielectric_dependent_pbe0": 6.869, "dielectric_dependent_pbe0_with_vibrations": 6.598}, "cations": {"Ge": {"anions_around": 4.115, "median_bond_angstrom": 1.753}, "Hf": {"anions_around": 5.818, "median_bond_angstrom": 2.02}}, "largest_force_left_ev_angstrom": 0.048, "structure_from_learned_potential": {"lattice_angstrom": [[11.916, 0.0, 0.0], [0.0, 11.916, 0.0], [0.0, 0.0, 11.916]], "sites_fractional": [["Hf", 0.3526, 0.704, 0.3703], ["O", 0.606, 0.0986, 0.1266], ["O", 0.3636, 0.6274, 0.7146], ["Ge", 0.9094, 0.9008, 0.4525], ["Ge", 0.2732, 0.3286, 0.6689], ["Hf", 0.9553, 0.6364, 0.6235], ["O", 0.9295, 0.2418, 0.0367], ["Ge", 0.3658, 0.7453, 0.8107], ["Ge", 0.3143, 0.5457, 0.1137], ["O", 0.1253, 0.9903, 0.2981], ["Ge", 0.0744, 0.5781, 0.3547], ["O", 0.7182, 0.4463, 0.5227], ["O", 0.984, 0.6318, 0.2485], ["Ge", 0.8043, 0.3287, 0.4923], ["Ge", 0.0981, 0.7445, 0.8267], ["Ge", 0.4534, 0.613, 0.5871], ["O", 0.4022, 0.7368, 0.5229], ["O", 0.3771, 0.2816, 0.5628], ["Ge", 0.7197, 0.4946, 0.9004], ["O", 0.9963, 0.2621, 0.7305], ["O", 0.0383, 0.6615, 0.9298], ["O", 0.5235, 0.7041, 0.3084], ["O", 0.5576, 0.908, 0.4223], ["Ge", 0.9077, 0.1557, 0.7763], ["O", 0.4594, 0.0722, 0.2874], ["O", 0.6185, 0.6586, 0.0961], ["Ge", 0.019, 0.3656, 0.629], ["O", 0.7136, 0.0529, 0.3036], ["O", 0.859, 0.7043, 0.1103], ["O", 0.2085, 0.2052, 0.706], ["O", 0.4458, 0.6739, 0.9085], ["O", 0.9637, 0.0763, 0.8857], ["O", 0.2867, 0.2685, 0.3299], ["O", 0.9514, 0.3448, 0.4979], ["Hf", 0.4352, 0.0504, 0.1092], ["Hf", 0.6436, 0.2143, 0.2648], ["O", 0.6017, 0.6466, 0.5294], ["O", 0.7805, 0.2125, 0.8305], ["O", 0.0976, 0.8316, 0.1184], ["O", 0.5858, 0.0363, 0.727], ["Ge", 0.0545, 0.3404, 0.2399], ["O", 0.3792, 0.0821, 0.7271], ["O", 0.0958, 0.6834, 0.6966], ["O", 0.3781, 0.2103, 0.1085], ["Hf", 0.0483, 0.6816, 0.0915], ["Ge", 0.0004, 0.932, 0.6929], ["O", 0.141, 0.9582, 0.6663], ["O", 0.3462, 0.4865, 0.9875], ["O", 0.1988, 0.6523, 0.3605], ["O", 0.7289, 0.8241, 0.2526], ["Ge", 0.8416, 0.3427, 0.0934], ["O", 0.9571, 0.8383, 0.579], ["O", 0.3482, 0.4005, 0.7663], ["Ge", 0.2962, 0.2992, 0.1861], ["O", 0.0861, 0.0699, 0.0787], ["O", 0.7641, 0.268, 0.3696], ["Hf", 0.5077, 0.145, 0.6267], ["O", 0.0149, 0.2103, 0.2945], ["O", 0.2917, 0.971, 0.1282], ["O", 0.1738, 0.5814, 0.1234], ["O", 0.7887, 0.6483, 0.649], ["O", 0.3516, 0.4408, 0.2151], ["O", 0.7865, 0.2472, 0.6147], ["Ge", 0.1509, 0.9638, 0.1553], ["O", 0.9959, 0.8527, 0.8151], ["O", 0.3778, 0.6732, 0.1665], ["O", 0.6198, 0.1188, 0.5048], ["O", 0.4601, 0.0122, 0.947], ["O", 0.1523, 0.1297, 0.4844], ["Ge", 0.6862, 0.5489, 0.6231], ["Ge", 0.8539, 0.7261, 0.2646], ["Ge", 0.9516, 0.0976, 0.0305], ["Hf", 0.395, 0.3617, 0.4119], ["O", 0.8499, 0.0253, 0.1039], ["O", 0.9434, 0.8251, 0.3341], ["Ge", 0.7331, 0.7202, 0.0225], ["Hf", 0.7024, 0.961, 0.1415], ["O", 0.5823, 0.4562, 0.9199], ["Ge", 0.6707, 0.0064, 0.4334], ["O", 0.7133, 0.3048, 0.147], ["Ge", 0.0643, 0.099, 0.3745], ["O", 0.9332, 0.4068, 0.1902], ["O", 0.4014, 0.5253, 0.4729], ["O", 0.9412, 0.0409, 0.4378], ["Ge", 0.4703, 0.9914, 0.8063], ["O", 0.7138, 0.8604, 0.0045], ["O", 0.9962, 0.6017, 0.4731], ["Ge", 0.4215, 0.9771, 0.3882], ["O", 0.5289, 0.3073, 0.3444], ["O", 0.5704, 0.2779, 0.7066], ["O", 0.3375, 0.8658, 0.3479], ["O", 0.7594, 0.8931, 0.478], ["O", 0.5258, 0.8833, 0.1464], ["O", 0.9061, 0.043, 0.6779], ["O", 0.3872, 0.042, 0.5163], ["Hf", 0.2406, 0.0752, 0.6126], ["O", 0.739, 0.4432, 0.757], ["O", 0.2346, 0.7855, 0.8637], ["O", 0.1092, 0.4377, 0.3361], ["Ge", 0.711, 0.2951, 0.7309], ["Hf", 0.6512, 0.7506, 0.4064], ["Ge", 0.5139, 0.7391, 0.1597], ["O", 0.1587, 0.319, 0.137], ["O", 0.7778, 0.6522, 0.3664], ["O", 0.4356, 0.8583, 0.7531], ["O", 0.5475, 0.5347, 0.6861], ["O", 0.9597, 0.4857, 0.6846], ["O", 0.1616, 0.3991, 0.6012], ["O", 0.7468, 0.6399, 0.9006], ["O", 0.8229, 0.4439, 0.9884], ["Hf", 0.4404, 0.5108, 0.8515]]}, "structure_after_r2scan": {"lattice_angstrom": [[11.876, 0.004, 0.102], [0.004, 11.912, -0.165], [0.102, -0.165, 11.894]], "sites_fractional": [["Hf", 0.353, 0.7037, 0.3716], ["O", 0.6084, 0.0947, 0.1257], ["O", 0.3638, 0.6302, 0.715], ["Ge", 0.9092, 0.9035, 0.4552], ["Ge", 0.2701, 0.3298, 0.671], ["Hf", 0.9555, 0.6399, 0.6241], ["O", 0.9288, 0.2392, 0.0444], ["Ge", 0.3677, 0.7486, 0.8125], ["Ge", 0.3147, 0.5417, 0.1158], ["O", 0.1297, 0.9951, 0.2984], ["Ge", 0.073, 0.5796, 0.3533], ["O", 0.7196, 0.4462, 0.5208], ["O", 0.9852, 0.6324, 0.2473], ["Ge", 0.8043, 0.3266, 0.4914], ["Ge", 0.1004, 0.7487, 0.8245], ["Ge", 0.454, 0.6146, 0.5875], ["O", 0.406, 0.7383, 0.5232], ["O", 0.3753, 0.2801, 0.5641], ["Ge", 0.7225, 0.4906, 0.9007], ["O", 0.9929, 0.2669, 0.7307], ["O", 0.0468, 0.6626, 0.9268], ["O", 0.5252, 0.7054, 0.3081], ["O", 0.5572, 0.911, 0.4199], ["Ge", 0.9076, 0.1589, 0.7777], ["O", 0.4597, 0.0715, 0.2862], ["O", 0.6225, 0.6556, 0.0951], ["Ge", 0.0173, 0.3665, 0.6276], ["O", 0.7149, 0.0522, 0.3019], ["O", 0.8626, 0.7019, 0.1092], ["O", 0.2079, 0.2072, 0.7126], ["O", 0.4406, 0.6757, 0.9122], ["O", 0.9689, 0.0822, 0.8834], ["O", 0.2813, 0.2666, 0.3292], ["O", 0.9516, 0.3414, 0.4971], ["Hf", 0.4376, 0.0484, 0.1069], ["Hf", 0.6406, 0.2123, 0.2666], ["O", 0.6029, 0.646, 0.5292], ["O", 0.7774, 0.2133, 0.8301], ["O", 0.098, 0.831, 0.1197], ["O", 0.5865, 0.0389, 0.7187], ["Ge", 0.0508, 0.3391, 0.2404], ["O", 0.3774, 0.0788, 0.7276], ["O", 0.099, 0.6884, 0.6921], ["O", 0.3781, 0.2069, 0.108], ["Hf", 0.0508, 0.6807, 0.0899], ["Ge", 0.9966, 0.9324, 0.6965], ["O", 0.1372, 0.9594, 0.6673], ["O", 0.3497, 0.4821, 0.9885], ["O", 0.1988, 0.6514, 0.3629], ["O", 0.7305, 0.824, 0.2522], ["Ge", 0.8376, 0.3415, 0.0974], ["O", 0.9542, 0.8395, 0.5798], ["O", 0.3454, 0.4058, 0.7655], ["Ge", 0.293, 0.2964, 0.1859], ["O", 0.0897, 0.0659, 0.0752], ["O", 0.763, 0.2662, 0.3679], ["Hf", 0.5043, 0.1477, 0.6252], ["O", 0.0147, 0.2094, 0.2957], ["O", 0.2942, 0.9671, 0.1259], ["O", 0.1747, 0.5804, 0.1237], ["O", 0.7882, 0.6498, 0.6526], ["O", 0.349, 0.438, 0.2158], ["O", 0.783, 0.2446, 0.6112], ["Ge", 0.1528, 0.9635, 0.1549], ["O", 0.9923, 0.8522, 0.8165], ["O", 0.38, 0.6689, 0.1692], ["O", 0.6148, 0.1243, 0.499], ["O", 0.4652, 0.0123, 0.9431], ["O", 0.1498, 0.133, 0.4904], ["Ge", 0.6865, 0.551, 0.6214], ["Ge", 0.855, 0.7266, 0.2644], ["Ge", 0.9554, 0.0962, 0.0301], ["Hf", 0.3884, 0.3606, 0.4139], ["O", 0.8539, 0.0206, 0.1005], ["O", 0.9438, 0.8264, 0.3352], ["Ge", 0.7383, 0.7167, 0.022], ["Hf", 0.7057, 0.9582, 0.1407], ["O", 0.5825, 0.459, 0.9192], ["Ge", 0.671, 0.0086, 0.4318], ["O", 0.7073, 0.3046, 0.1492], ["Ge", 0.065, 0.1029, 0.378], ["O", 0.9282, 0.4055, 0.1959], ["O", 0.3999, 0.525, 0.4746], ["O", 0.9412, 0.0433, 0.44], ["Ge", 0.4734, 0.9918, 0.8013], ["O", 0.7183, 0.8558, 0.0025], ["O", 0.9909, 0.6036, 0.4714], ["Ge", 0.4208, 0.9774, 0.386], ["O", 0.5239, 0.3071, 0.3463], ["O", 0.567, 0.2791, 0.7098], ["O", 0.3373, 0.8642, 0.3482], ["O", 0.7579, 0.8977, 0.4801], ["O", 0.527, 0.8801, 0.1448], ["O", 0.9029, 0.0433, 0.6802], ["O", 0.3835, 0.0434, 0.515], ["Hf", 0.2375, 0.0756, 0.6161], ["O", 0.7417, 0.44, 0.7565], ["O", 0.2353, 0.7967, 0.8598], ["O", 0.1075, 0.4386, 0.3351], ["Ge", 0.7088, 0.2936, 0.7305], ["Hf", 0.6495, 0.7522, 0.4087], ["Ge", 0.5157, 0.7363, 0.1594], ["O", 0.1565, 0.3157, 0.136], ["O", 0.7765, 0.6545, 0.3654], ["O", 0.4463, 0.8542, 0.753], ["O", 0.5483, 0.5364, 0.6861], ["O", 0.9616, 0.4902, 0.6828], ["O", 0.1613, 0.3956, 0.5986], ["O", 0.7553, 0.6342, 0.8998], ["O", 0.8212, 0.4387, 0.9911], ["Hf", 0.4415, 0.5126, 0.8515]]}, "run_times": ["r²SCAN and HSE06 on the channel's crystal in our DFT code (4 atoms): 11 s on 16 vCPUs (Intel Xeon).", "melt, quench and vibrations of the glass with PET-MAD, 6 runs (111 atoms): 2,242 to 2,909 s each on 4 vCPUs (AMD EPYC).", "r²SCAN relaxation of the glass in our DFT code, 6 runs (111 atoms): 162 to 898 s each on 16 vCPUs (AMD EPYC).", "levels of the glass in our DFT code, once with HSE06 and twice with dielectric-dependent PBE0, 6 runs (111 atoms): 508 to 974 s each on 16 vCPUs (AMD EPYC).", "melt and quench of the insulator on the channel with PET-MAD, 10 runs (297 atoms): 1,181 to 2,444 s each on 16 vCPUs (AMD EPYC, Intel Xeon).", "r²SCAN relaxation of the stack in our DFT code, 10 runs (387 atoms): 442 to 1,421 s each on 16 vCPUs (AMD EPYC, Intel Xeon)."]}